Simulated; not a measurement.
{"property": "XPS core-level shifts at a defect", "host": "silicon", "formula": "Si", "space_group": "Fd-3m", "defect": "B on a site of Si next to Se on a site of Si", "symbol": "B_Si–Se_Si(+1)", "charge": 1, "series": ["Core-level shifts of B in silicon", "Core-level shifts of Se in silicon", "Core-level shifts of the host's atoms around a guest on a site of Si next to Se on a site of Si in silicon"], "method": "Every value is calculated by DFT, and not measured, in the plane-wave PAW program VASP 6.6.1. The cell has 216 sites, on a lattice from r²SCAN in our DFT code, with one mean-value k-point, a cutoff of 320 eV and the PAW files B_GW, Se_GW and Si_GW. The start is the lowest state of this charge in an earlier search of many sites, shapes and spins, in r²SCAN and HSE06. Its relaxation is in the meta-GGA r²SCAN, as a closed shell. That state's bonds, charges and core levels are used to choose at most three atoms, within 5.5 Å of the defect. On that structure, r²SCAN, the screened hybrid HSE06 and the GGA PBEsol give each one's binding energy as the difference of two total energies (ΔSCF), without and with a whole core hole. Its electron leaves the cell, the valence electrons relax, and the atoms and the other core electrons are held. The hole has no spin, and there is no spin–orbit coupling. Such an energy holds a constant of the PAW file, so only its shift is given, from a reference in the same supercell. Our own code aligns each cell with the perfect one by its far atoms' core levels, and takes out the potential of a charged defect's images, as Kumagai and Oba's point charges (Phys. Rev. B 89, 195205) in the crystal's calculated static permittivity. The warm-ups start from neutral atoms' density, which in a charged cell draws a harmless warning from VASP's mixer (BRMIX).", "definitions": "A positive shift is to a higher binding energy. It's that between two peaks of one sample, with one Fermi level, in the limit of few defects. A defect that moves the Fermi level also moves all the peaks together, which isn't counted. A charged defect's own potential is counted, with no screening by free carriers or by a nearby defect of the other sign. The initial-state part is from the Kohn–Sham core level in the ground state, and the screening part is the rest, which is negative where the electrons screen the hole better than at the reference. The final state is the one that an SCF with a closed shell reached, and there are no satellites, widths or intensities. Few atoms lie beside a dilute defect, so a shift doesn't show that its peak could be seen. A small v is a vacancy.", "lab_check": "This method missed its lab check, whose mark was a mean miss of 25%. On 36 shifts of a host's atom with one or two known bonds changed, r²SCAN's mean miss was 0.63 eV, or 56% of the measured shifts' mean size (59% in HSE06 and 52% in PBEsol). Of the 34 that were measured at 0.3 eV or more, it gave 33 the right sign and 1 almost no shift, but it gave the smaller shift of Si–H in silicon the wrong sign. All are lines of O, C, Si, Ge or As, so no metal's line was checked, and none was measured at a lone defect in a bulk crystal. They are of the same bond at a surface, at an interface or in a film, where its strain, screening and charge differ. Our shift was too large in 13 of the 14 where our defect was charged (mostly O–H), and too small in 15 of the 22 where it was neutral. On 6 shifts between two forms of a guest, mostly in heavily doped or implanted samples, r²SCAN's mean miss was 2.55 eV (89%), with every sign right. Most of that miss is from two shifts in SiO₂ between forms of opposite charge, which it made about 2.5 times too large.", "known_error": "In our tests in r²SCAN, a cell about twice as large moved 35 shifts at 16 charged defects by a mean 0.02 eV (1.5% of their mean size) and at most 0.08, and 12 shifts at 6 neutral ones by a mean 0.04 eV (6%) and at most 0.15, at a deep defect in silicon. A cutoff of 600 eV with harder PAW files for the light elements moved 20 shifts by a mean 0.01 eV (0.7%). Like atoms' core levels in the perfect cells differ by up to 0.04 eV, and mostly by under 0.01, so a shift of under 0.1 eV means little. Searching 61 defects again, with three times the random moves, found a lower state at 7 of their 183 stable charges (4%).", "notes": ["With one k-point, atoms that should be alike beside a deep defect in silicon can differ in their places and shifts, and the most shifted of them is the one given. ", "In our test on one pair of gas molecules, the frozen core of this PAW file for B made the B 1s shift 7% larger than all-electron ΔSCF's in PySCF.", "In our tests on a few gas molecules, the frozen core of this PAW file for Si made Si 2p shifts about 10% larger than all-electron ΔSCF's in PySCF with bonds to F or Cl, and about 20% with bonds to O."], "lines": [{"line": "B 1s", "atom": "B1", "which": "the defect's own B", "neighbours_in_r²SCAN": "3 Si at 2.08 Å and 1 Se at 2.46 Å", "against": "the line of B_Si(-1) in the same crystal", "note": "With the hole the lowest empty level lies only 0.12 eV in r²SCAN above the highest filled one, at this k-point, and the far atoms feel only part of the charge that they do of a hole in the perfect crystal (63% in r²SCAN). So some charge may have fallen towards that hole, or another final state may lie close by, and this shift is less sure.", "shift_eV": {"r²SCAN": 1.7, "HSE06": 1.87}, "no_value": {"PBEsol": "With the core hole, the far atoms feel about half of the usual charge or less, by a rough test of ours. So unless a filled defect level is only polarised, the valence band may have given the defect much of an electron, leaving a hole spread over the cell, whose energy this cell can't give."}, "agreement_between_methods": "The two methods agree on the sign. They span 0.17 eV, or 10% of their mean size.", "parts_in_r²SCAN_eV": {"initial_state": 1.74, "screening": -0.04}, "alignment_and_images_included_in_r²SCAN_eV": 0.43, "reference_sites_in_r²SCAN": [{"neighbours": "4 Si at 2.08 Å"}]}, {"line": "Se 3d", "atom": "Se2", "which": "the defect's own Se", "neighbours_in_r²SCAN": "1 B at 2.46 Å and 3 Si at 2.50 Å", "against": "the line of Se_Si(0) in the same crystal", "note": "With the hole the lowest empty level lies only 0.12 eV in PBEsol above the highest filled one, at this k-point. So some charge may have fallen towards that hole, or another final state may lie close by, and this shift is less sure. With the hole in the reference the far atoms feel only part of the charge that they do of a hole in the perfect crystal (64% in r²SCAN, 72% in HSE06 and 62% in PBEsol). So some charge may have fallen towards that hole, or another final state may lie close by, and this shift is less sure.", "shift_eV": {"r²SCAN": 0.87, "HSE06": 0.93, "PBEsol": 0.79}, "agreement_between_methods": "The three methods agree on the sign. They span 0.14 eV, or 16% of their mean size.", "parts_in_r²SCAN_eV": {"initial_state": 0.78, "screening": 0.09}, "alignment_and_images_included_in_r²SCAN_eV": 0.16, "reference_sites_in_r²SCAN": [{"neighbours": "4 Si at 2.51 to 2.56 Å"}]}, {"line": "Si 2p", "atom": "Si7", "which": "the Si whose bonds the defect changes most, or one of several such, which is on or near a site of its own, 2.5 Å from the nearest part of the defect", "neighbours_in_r²SCAN": "3 Si at 2.35 to 2.36 Å and 1 Se at 2.50 Å", "against": "the line of Si in the perfect crystal", "note": "With the hole the lowest empty level lies only 0.14 eV in r²SCAN and 0.05 eV in PBEsol above the highest filled one, at this k-point, and the far atoms feel only part of the charge that they do of a hole in the perfect crystal (62% in PBEsol). So some charge may have fallen towards that hole, or another final state may lie close by, and this shift is less sure.", "shift_eV": {"r²SCAN": 1.14, "HSE06": 1.23, "PBEsol": 1.02}, "agreement_between_methods": "The three methods agree on the sign. They span 0.21 eV, or 19% of their mean size.", "parts_in_r²SCAN_eV": {"initial_state": 1.2, "screening": -0.06}, "alignment_and_images_included_in_r²SCAN_eV": 0.18, "reference_sites_in_r²SCAN": [{"neighbours": "4 Si at 2.36 Å"}]}], "structure_in_r²SCAN": {"shape": "One B lies on a 4-fold site of Si, with 3 Si at 2.08 Å and 1 Se at 2.46 Å. One Se lies on a 4-fold site of Si, with 1 B at 2.46 Å and 3 Si at 2.50 Å. Those two atoms are 2.46 Å apart.", "largest_force_eV_per_Å": 0.02, "triplet_above_the_closed_shell_at_this_structure_and_k_point_eV": 0.79, "nearest_and_most_shifted_atoms": {"columns": "atom, x, y and z (Å from the defect's middle), and initial-state shift (eV; B 1s, Se 3d and Si 2p) from its own site in the perfect crystal, or for one of the defect's own atoms from its reference", "rows": ["B1 -0.710 0.708 0.711 +1.74", "Se2 0.711 -0.708 -0.711 +0.78", "Si3 -1.822 1.818 -0.645 +0.23", "Si4 0.645 1.818 1.823 +0.23", "Si5 -1.820 -0.650 1.821 +0.23", "Si6 2.201 0.629 -2.201 +1.18", "Si7 2.195 -2.202 0.629 +1.20", "Si8 -0.629 -2.202 -2.195 +1.20", "Si9 -3.264 0.580 3.265 +0.16", "Si10 -3.265 3.263 0.581 +0.16", "Si11 -0.581 3.263 3.265 +0.16", "Si12 2.087 0.589 3.261 +0.22", "Si13 -3.261 0.589 -2.086 +0.22", "Si14 2.086 3.259 0.592 +0.22", "Si15 -0.592 3.259 -2.086 +0.22", "Si16 -0.592 -2.089 3.263 +0.22", "Si17 0.750 -3.510 1.950 +0.36", "Si18 -1.950 -3.510 -0.750 +0.36", "Si19 3.516 -0.819 -3.515 +0.40", "Si20 3.514 -3.516 -0.818 +0.40", "Si21 0.818 -3.516 -3.514 +0.40"]}, "references": {"B_Si(-1)": "One B lies on a 4-fold site of Si, with 4 Si at 2.08 Å.", "Se_Si(0)": "One Se lies on a 4-fold site of Si, with 4 Si at 2.51 to 2.56 Å."}, "primitive_cell_Å": ["0.0000 2.7221 -2.7221", "-2.7221 -2.7221 0.0000", "0.0000 2.7221 2.7221"], "supercell_matrix": [[-3, -6, -3], [-3, 0, 3], [-3, 0, -3]], "nearest_image_Å": 16.3}, "run_times": ["r²SCAN relaxation in VASP, with core levels and a triplet's single point, 3 runs (216 atoms): 715 to 1,456 s each on 16 vCPUs (AMD EPYC).", "r²SCAN relaxation of the perfect cell in VASP, with core levels and Bader charges (216 atoms): 466 s on 16 vCPUs (AMD EPYC).", "r²SCAN single point in VASP, and its Bader charges in critic2 (216 atoms): 447 s on 16 vCPUs (Intel Xeon).", "r²SCAN single points without a core hole and with each, in VASP, from a semilocal warm-up, 4 runs (216 atoms): 488 to 719 s each on 16 vCPUs (AMD EPYC, Intel Xeon).", "HSE06 single point without a core hole, in VASP, from a semilocal warm-up, 4 runs (216 atoms): 886 to 1,344 s each on 16 vCPUs (AMD EPYC).", "HSE06 single point with a core hole, in VASP, from a semilocal warm-up, 6 runs (216 atoms): 870 to 1,668 s each on 16 vCPUs (AMD EPYC).", "PBEsol single points without a core hole and with each, in VASP, from a semilocal warm-up, 4 runs (216 atoms): 297 to 816 s each on 16 vCPUs (AMD EPYC).", "PBEsol single point without a core hole, in VASP, from a semilocal warm-up (216 atoms): 156 s on 16 vCPUs (AMD EPYC)."]}